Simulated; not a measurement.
{"formula": "SrCaZnSbAs", "space_group": "Cmc2_1", "property": "Pockels effect", "method": {"name": "r²SCAN perturbation theory for χ⁽²⁾, the Raman tensors and the Born charges, and r²SCAN+rVV10 finite displacements for the vibrations at Γ, in a clamped cell at 0 K and at low optical frequency", "program": "The DFT code, with our own scripts for combining those by Veithen, Gonze and Ghosez's formula", "known_error": "In our tests on three crystals whose gaps in r²SCAN are under 1.5 eV, CdSe's r was 0.9 times the measured one, GaAs's 1.4 times, and CuCl's had the wrong sign."}, "notes": ["r is in Voigt's notation, with x, y and z along a, b and c. Symmetry gives the entries that aren't listed, and all change sign in the inverted crystal.", "Each largest value is over all polarisations of the light and directions of the field. The field's sense, which isn't given, is the one that makes r positive, and its parts' signs follow that.", "A field E changes the refractive index n by −n³rE/2.", "The values leave out spin–orbit coupling.", "The remaining notes are on the crystal's structure and ground state.", "Without spin–orbit coupling, a narrow gap in r²SCAN+rVV10 of a compound of Sb, Te, Hg or Tl can be too wide as well as too narrow.", "With spin–orbit coupling a gap in r²SCAN+rVV10 is usually too narrow, so it needn't be nearer the real one than the gap without."], "values": {"largest_r_pm_per_V": 0.8, "largest_n3r_pm_per_V": 23.5, "largest_n3r_over_the_permittivity_along_the_field_pm_per_V": 1.37, "of_the_largest_r": {"light_polarised": "at θ = 45° from z and φ = 90° from x", "field": "at θ = 79° from z and φ = 90° from x", "electrons_part_pm_per_V": 0.29, "ions_part_pm_per_V": 0.52, "clamped_permittivity_along_the_field": 17.2, "vibrations_that_give_most": [{"frequency_cm-1": 130, "part_pm_per_V": 0.35, "kinetic_energy": "68% on Sr and 18% on Sb"}, {"frequency_cm-1": 187, "part_pm_per_V": 0.15, "kinetic_energy": "62% on Ca and 24% on As"}]}, "r_pm_per_V": {"r42": 0.79, "r23": 0.22, "r13": -0.2, "r51": 0.16, "r33": 0.1}, "electrons_parts_pm_per_V": {"r42": 0.38, "r23": 0.37, "r13": 0.05, "r51": 0.05, "r33": -1.27}, "ions_parts_pm_per_V": {"r42": 0.41, "r23": -0.16, "r13": -0.25, "r51": 0.11, "r33": 1.37}, "refractive_indices_for_light_polarised": {"along a": 3.179, "along b": 3.096, "along c": 3.069}}, "structure": {"cell": {"a": 4.406, "b": 17.424, "c": 6.981}, "sites": [["Sr", "4a", 0, 0.1928, 0], ["Ca", "4a", 0, 0.0167, 0.2731], ["Zn", "4a", 0, 0.4113, 0.1219], ["Sb", "4a", 0, 0.165, 0.516], ["As", "4a", 0, 0.4427, 0.4902]], "relaxed_in": "r²SCAN+rVV10", "starting_structure": "a calculated one from the Open Quantum Materials Database"}, "ground_state": {"method": "r²SCAN+rVV10", "program": "dft", "energy_above_hull_meV_per_atom": 0, "magnetic_order": "none"}, "notes_on_the_results": {"notes": ["The electrons' response keeps r²SCAN's own gap, which is about 0.8 eV on its k-mesh, though a mesh can miss the band edges. The cell is clamped, as above its acoustic resonances, so the part that a piezoelectric strain adds is left out.", "The product n³r is largest for about the same light and field as r.", "The ratio of n³r to the clamped permittivity along the field is largest for about the same light and field as r."]}, "run_times": {"this_property": ["r²SCAN DFPT Raman tensors and χ⁽²⁾ with their ground state (10 atoms, 100 k-points, 1,152-point k-mesh for the density and further k-points of its own for the field's response): 13 min on 16 vCPUs (AMD EPYC).", "r²SCAN+rVV10 finite-difference Γ-point phonons with their ground state (10 atoms, 120 k-points): 2.1 min on 16 vCPUs (AMD EPYC).", "r²SCAN DFPT permittivity and Born charges with their ground state (10 atoms, 120 k-points, 420-point k-mesh for the density and further k-points of its own for the field's response): 81 s on 16 vCPUs (AMD EPYC).", "Together these used 4.5 vCPU-hours."]}}